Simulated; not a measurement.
{"material": "amorphous Sc₀.₆Ga₀.₄O₁.₅ on GaN", "family": "amorphous insulators on GaN and silicon carbide", "design": {"channel": "GaN", "host": "Sc", "guest": "Ga", "share": 0.4, "nitrogen": 0}, "what": "one periodic stack of amorphous Sc₀.₆Ga₀.₄O₁.₅ and GaN(0001), with two interfaces", "formula": "Ga139Sc29H18N120O81", "method": "Quenched from the melt with the learned potential PET-MAD, and partly relaxed in r²SCAN with the channel's inner planes held. The barriers use this stack's line-up, HSE06 edges for the channel, and dielectric-dependent PBE0 edges for the vibrating glass. The channel is two mirrored halves, whose backs are capped with hydrogen and face each other across a gap.", "check_against_measurements": {"summary": "Barriers for holes were compared with 18 photoemission values from three groups, mostly of simple oxides on GaN. A change of insulator within one group's values was 0.63 eV off, against 1.03 eV for predicting no change, but among the metal oxides alone it was hardly better than predicting no change. Barriers for electrons failed the same check (1.6 eV off, no better than no change), and oxynitrides, the interface's own dipole and the other properties are unchecked.", "properties": {"barrier for holes": {"bar": "missed, with an error in a change of 0.63 eV, where 0.5 was allowed and predicting no change gives 1.03", "least_change_taken_as_resolved": "0.65 eV"}}, "failed": {"barrier for electrons": "an error in a change of 1.63 eV, against a bar of 0.50 and 1.60 for predicting no change"}}, "known_limit": "Against 12 measured cases on GaN and SiC, ten of this method's conduction edges were within about 0.8 eV, as often high as low. MgO's was about 3 eV too low, and that of an oxide of Al and Ti 1.5 eV too high. So a change in the barrier for electrons between insulators was no better than predicting none.", "caveats": ["By our own rule, a cell is partly crystallised if its cations' strongest Bragg peak is over half a perfect crystal's. Glassy ones have 0.15 to 0.4 of it, and some lie between.", "The hybrid's gaps of these glasses can miss those of real films by about 2 eV either way. Silica's is 9.9 eV against a measured 8.9 (Afanas'ev and Stesmans, 2000), and MgO's barriers on GaN are 2.3 eV for holes and 0.1 for electrons, against a measured 1.2 and 2.8 (Supardan and colleagues, 2019)."], "quench_ps": 13.8, "partly_crystallised": false, "strongest_bragg_peak_of_the_cations": 0.351, "barriers_ev": {"electrons": 1.583, "holes": 0.688}, "r2scan_gap_at_one_k_point_ev": 2.337, "largest_force_left_ev_angstrom": 0.054, "structure_from_learned_potential": {"lattice_angstrom": [[9.567, 5.524, 0.0], [-9.567, 5.524, 0.0], [0.0, 0.0, 46.608]], "sites_fractional": [["Ga", 0.0021, 0.5011, 0.6003], ["Ga", 0.1693, 0.8317, 0.603], ["Ga", 0.0036, 0.9999, 0.6005], ["Ga", 0.1695, 0.3355, 0.6006], ["Ga", 0.3377, 0.6677, 0.6004], ["Ga", 0.3384, 0.1663, 0.6009], ["Ga", 0.5024, 0.5001, 0.6044], ["Ga", 0.6676, 0.8309, 0.6002], ["Ga", 0.5027, 0.9994, 0.5997], ["Ga", 0.6698, 0.335, 0.6027], ["Ga", 0.8363, 0.6671, 0.6042], ["Ga", 0.8332, 0.1627, 0.601], ["N", 0.1695, 0.6671, 0.5878], ["N", 0.3335, 0.9968, 0.588], ["N", 0.1707, 0.1671, 0.588], ["N", 0.3371, 0.5013, 0.5881], ["N", 0.503, 0.8335, 0.5869], ["N", 0.5037, 0.3352, 0.5885], ["N", 0.6701, 0.6654, 0.5889], ["N", 0.8358, 0.9982, 0.5875], ["N", 0.6697, 0.1684, 0.588], ["N", 0.8343, 0.5006, 0.5886], ["N", 0.0034, 0.8322, 0.5887], ["N", 0.9993, 0.3318, 0.5878], ["Ga", 0.1671, 0.6673, 0.5461], ["Ga", 0.3326, 0.9991, 0.5461], ["Ga", 0.1673, 0.1667, 0.5461], ["Ga", 0.3346, 0.5002, 0.5463], ["Ga", 0.5004, 0.8332, 0.5455], ["Ga", 0.5009, 0.3343, 0.5466], ["Ga", 0.6672, 0.6657, 0.5468], ["Ga", 0.8337, 0.9998, 0.5458], ["Ga", 0.6674, 0.1677, 0.5461], ["Ga", 0.8329, 0.5003, 0.5466], ["Ga", 0.0001, 0.8323, 0.5467], ["Ga", 0.9998, 0.3331, 0.546], ["N", 0.0, 0.5, 0.5325], ["N", 0.1667, 0.8333, 0.5325], ["N", 0.0, 0.0, 0.5325], ["N", 0.1667, 0.3333, 0.5325], ["N", 0.3333, 0.6667, 0.5325], ["N", 0.3333, 0.1667, 0.5325], ["N", 0.5, 0.5, 0.5325], ["N", 0.6667, 0.8333, 0.5325], ["N", 0.5, 0.0, 0.5325], ["N", 0.6667, 0.3333, 0.5325], ["N", 0.8333, 0.6667, 0.5325], ["N", 0.8333, 0.1667, 0.5325], ["Ga", 0.0, 0.5, 0.4905], ["Ga", 0.1667, 0.8333, 0.4905], ["Ga", 0.0, 0.0, 0.4905], ["Ga", 0.1667, 0.3333, 0.4905], ["Ga", 0.3333, 0.6667, 0.4905], ["Ga", 0.3333, 0.1667, 0.4905], ["Ga", 0.5, 0.5, 0.4905], ["Ga", 0.6667, 0.8333, 0.4905], ["Ga", 0.5, 0.0, 0.4905], ["Ga", 0.6667, 0.3333, 0.4905], ["Ga", 0.8333, 0.6667, 0.4905], ["Ga", 0.8333, 0.1667, 0.4905], ["N", 0.1667, 0.6667, 0.4768], ["N", 0.3333, 1.0, 0.4768], ["N", 0.1667, 0.1667, 0.4768], ["N", 0.3333, 0.5, 0.4768], ["N", 0.5, 0.8333, 0.4768], ["N", 0.5, 0.3333, 0.4768], ["N", 0.6667, 0.6667, 0.4768], ["N", 0.8333, 1.0, 0.4768], ["N", 0.6667, 0.1667, 0.4768], ["N", 0.8333, 0.5, 0.4768], ["N", 0.0, 0.8333, 0.4768], ["N", 1.0, 0.3333, 0.4768], ["Ga", 0.1667, 0.6667, 0.4348], ["Ga", 0.3333, 1.0, 0.4348], ["Ga", 0.1667, 0.1667, 0.4348], ["Ga", 0.3333, 0.5, 0.4348], ["Ga", 0.5, 0.8333, 0.4348], ["Ga", 0.5, 0.3333, 0.4348], ["Ga", 0.6667, 0.6667, 0.4348], ["Ga", 0.8333, 1.0, 0.4348], ["Ga", 0.6667, 0.1667, 0.4348], ["Ga", 0.8333, 0.5, 0.4348], ["Ga", 0.0, 0.8333, 0.4348], ["Ga", 1.0, 0.3333, 0.4348], ["N", 0.0, 0.5, 0.4211], ["N", 0.1667, 0.8333, 0.4211], ["N", 0.0, 0.0, 0.4211], ["N", 0.1667, 0.3333, 0.4211], ["N", 0.3333, 0.6667, 0.4211], ["N", 0.3333, 0.1667, 0.4211], ["N", 0.5, 0.5, 0.4211], ["N", 0.6667, 0.8333, 0.4211], ["N", 0.5, 0.0, 0.4211], ["N", 0.6667, 0.3333, 0.4211], ["N", 0.8333, 0.6667, 0.4211], ["N", 0.8333, 0.1667, 0.4211], ["Ga", 0.0, 0.5, 0.3791], ["Ga", 0.1667, 0.8333, 0.3791], ["Ga", 0.0, 0.0, 0.3791], ["Ga", 0.1667, 0.3333, 0.3791], ["Ga", 0.3333, 0.6667, 0.3791], ["Ga", 0.3333, 0.1667, 0.3791], ["Ga", 0.5, 0.5, 0.3791], ["Ga", 0.6667, 0.8333, 0.3791], ["Ga", 0.5, 0.0, 0.3791], ["Ga", 0.6667, 0.3333, 0.3791], ["Ga", 0.8333, 0.6667, 0.3791], ["Ga", 0.8333, 0.1667, 0.3791], ["N", 0.1667, 0.6667, 0.3654], ["N", 0.3333, 1.0, 0.3654], ["N", 0.1667, 0.1667, 0.3654], ["N", 0.3333, 0.5, 0.3654], ["N", 0.5, 0.8333, 0.3654], ["N", 0.5, 0.3333, 0.3654], ["N", 0.6667, 0.6667, 0.3654], ["N", 0.8333, 1.0, 0.3654], ["N", 0.6667, 0.1667, 0.3654], ["N", 0.8333, 0.5, 0.3654], ["N", 0.0, 0.8333, 0.3654], ["N", 1.0, 0.3333, 0.3654], ["H", 0.3333, 1.0, 0.3435], ["H", 0.1667, 0.1667, 0.3435], ["H", 0.3333, 0.5, 0.3435], ["H", 0.5, 0.8333, 0.3435], ["H", 0.6667, 0.6667, 0.3435], ["H", 0.6667, 0.1667, 0.3435], ["H", 0.8333, 0.5, 0.3435], ["H", 0.0, 0.8333, 0.3435], ["H", 1.0, 0.3333, 0.3435], ["Ga", 0.0012, 0.4975, 0.0007], ["Ga", 0.1684, 0.8321, 0.0007], ["Ga", 0.0005, 0.0004, 0.0006], ["Ga", 0.1671, 0.3325, 0.001], ["Ga", 0.3327, 0.6656, 0.0004], ["Ga", 0.335, 0.1657, 0.9992], ["Ga", 0.5024, 0.4998, 0.0005], ["Ga", 0.6646, 0.8308, 0.9987], ["Ga", 0.5017, 0.0007, 0.0008], ["Ga", 0.6673, 0.3306, 0.0], ["Ga", 0.8313, 0.6643, 0.0011], ["Ga", 0.8355, 0.1655, 0.0008], ["N", 0.1667, 0.6652, 0.0142], ["N", 0.3333, 0.9999, 0.0139], ["N", 0.1688, 0.1659, 0.0138], ["N", 0.3352, 0.5003, 0.0135], ["N", 0.4995, 0.8321, 0.0135], ["N", 0.5007, 0.3316, 0.0135], ["N", 0.6664, 0.6661, 0.0142], ["N", 0.8317, 0.9965, 0.0136], ["N", 0.6684, 0.1656, 0.014], ["N", 0.8339, 0.498, 0.0137], ["N", 0.0006, 0.8323, 0.0133], ["N", 0.0016, 0.3328, 0.0148], ["Ga", 0.1668, 0.6664, 0.0559], ["Ga", 0.3334, 0.0004, 0.0557], ["Ga", 0.1673, 0.1666, 0.0557], ["Ga", 0.3337, 0.5001, 0.0556], ["Ga", 0.5003, 0.8332, 0.0555], ["Ga", 0.5, 0.3329, 0.0555], ["Ga", 0.6666, 0.667, 0.0558], ["Ga", 0.8327, 0.9991, 0.0555], ["Ga", 0.6671, 0.1667, 0.0558], ["Ga", 0.8334, 0.4995, 0.0557], ["Ga", 0.0002, 0.8334, 0.0556], ["Ga", 0.0003, 0.3334, 0.0561], ["N", 0.0, 0.5, 0.0695], ["N", 0.1667, 0.8333, 0.0695], ["N", 0.0, 0.0, 0.0695], ["N", 0.1667, 0.3333, 0.0695], ["N", 0.3333, 0.6667, 0.0695], ["N", 0.3333, 0.1667, 0.0695], ["N", 0.5, 0.5, 0.0695], ["N", 0.6667, 0.8333, 0.0695], ["N", 0.5, 0.0, 0.0695], ["N", 0.6667, 0.3333, 0.0695], ["N", 0.8333, 0.6667, 0.0695], ["N", 0.8333, 0.1667, 0.0695], ["Ga", 0.0, 0.5, 0.1114], ["Ga", 0.1667, 0.8333, 0.1114], ["Ga", 0.0, 0.0, 0.1114], ["Ga", 0.1667, 0.3333, 0.1114], ["Ga", 0.3333, 0.6667, 0.1114], ["Ga", 0.3333, 0.1667, 0.1114], ["Ga", 0.5, 0.5, 0.1114], ["Ga", 0.6667, 0.8333, 0.1114], ["Ga", 0.5, 0.0, 0.1114], ["Ga", 0.6667, 0.3333, 0.1114], ["Ga", 0.8333, 0.6667, 0.1114], ["Ga", 0.8333, 0.1667, 0.1114], ["N", 0.1667, 0.6667, 0.1252], ["N", 0.3333, 1.0, 0.1252], ["N", 0.1667, 0.1667, 0.1252], ["N", 0.3333, 0.5, 0.1252], ["N", 0.5, 0.8333, 0.1252], ["N", 0.5, 0.3333, 0.1252], ["N", 0.6667, 0.6667, 0.1252], ["N", 0.8333, 1.0, 0.1252], ["N", 0.6667, 0.1667, 0.1252], ["N", 0.8333, 0.5, 0.1252], ["N", 0.0, 0.8333, 0.1252], ["N", 1.0, 0.3333, 0.1252], ["Ga", 0.1667, 0.6667, 0.1672], ["Ga", 0.3333, 1.0, 0.1672], ["Ga", 0.1667, 0.1667, 0.1672], ["Ga", 0.3333, 0.5, 0.1672], ["Ga", 0.5, 0.8333, 0.1672], ["Ga", 0.5, 0.3333, 0.1672], ["Ga", 0.6667, 0.6667, 0.1672], ["Ga", 0.8333, 1.0, 0.1672], ["Ga", 0.6667, 0.1667, 0.1672], ["Ga", 0.8333, 0.5, 0.1672], ["Ga", 0.0, 0.8333, 0.1672], ["Ga", 1.0, 0.3333, 0.1672], ["N", 0.0, 0.5, 0.1809], ["N", 0.1667, 0.8333, 0.1809], ["N", 0.0, 0.0, 0.1809], ["N", 0.1667, 0.3333, 0.1809], ["N", 0.3333, 0.6667, 0.1809], ["N", 0.3333, 0.1667, 0.1809], ["N", 0.5, 0.5, 0.1809], ["N", 0.6667, 0.8333, 0.1809], ["N", 0.5, 0.0, 0.1809], ["N", 0.6667, 0.3333, 0.1809], ["N", 0.8333, 0.6667, 0.1809], ["N", 0.8333, 0.1667, 0.1809], ["Ga", 0.0, 0.5, 0.2229], ["Ga", 0.1667, 0.8333, 0.2229], ["Ga", 0.0, 0.0, 0.2229], ["Ga", 0.1667, 0.3333, 0.2229], ["Ga", 0.3333, 0.6667, 0.2229], ["Ga", 0.3333, 0.1667, 0.2229], ["Ga", 0.5, 0.5, 0.2229], ["Ga", 0.6667, 0.8333, 0.2229], ["Ga", 0.5, 0.0, 0.2229], ["Ga", 0.6667, 0.3333, 0.2229], ["Ga", 0.8333, 0.6667, 0.2229], ["Ga", 0.8333, 0.1667, 0.2229], ["N", 0.1667, 0.6667, 0.2366], ["N", 0.3333, 1.0, 0.2366], ["N", 0.1667, 0.1667, 0.2366], ["N", 0.3333, 0.5, 0.2366], ["N", 0.5, 0.8333, 0.2366], ["N", 0.5, 0.3333, 0.2366], ["N", 0.6667, 0.6667, 0.2366], ["N", 0.8333, 1.0, 0.2366], ["N", 0.6667, 0.1667, 0.2366], ["N", 0.8333, 0.5, 0.2366], ["N", 0.0, 0.8333, 0.2366], ["N", 1.0, 0.3333, 0.2366], ["H", 0.3333, 1.0, 0.2585], ["H", 0.1667, 0.1667, 0.2585], ["H", 0.3333, 0.5, 0.2585], ["H", 0.5, 0.8333, 0.2585], ["H", 0.6667, 0.6667, 0.2585], ["H", 0.6667, 0.1667, 0.2585], ["H", 0.8333, 0.5, 0.2585], ["H", 0.0, 0.8333, 0.2585], ["H", 1.0, 0.3333, 0.2585], ["O", 0.6621, 0.6595, 0.9158], ["O", 0.6667, 0.326, 0.6428], ["Sc", 0.8386, 0.3229, 0.9361], ["O", 0.4176, 0.0301, 0.8586], ["O", 0.4708, 0.4302, 0.7662], ["Ga", 0.6653, 0.5096, 0.9386], ["Sc", 0.75, 0.0477, 0.886], ["O", 0.3493, 0.1609, 0.6405], ["O", 0.8526, 0.0149, 0.916], ["Ga", 0.6725, 0.6958, 0.8425], ["O", 0.5118, 0.8392, 0.6949], ["O", 0.0042, 0.009, 0.9606], ["O", 0.1897, 0.5832, 0.6906], ["Sc", 0.0608, 0.1773, 0.8163], ["O", 0.21, 0.1679, 0.7441], ["O", 0.8564, 0.6697, 0.6434], ["Ga", 0.9976, 0.1648, 0.9403], ["O", 0.3377, 0.1667, 0.9587], ["O", 0.9448, 0.3016, 0.7547], ["O", 0.3394, 0.996, 0.7409], ["O", 0.9708, 0.3108, 0.8129], ["O", 0.8888, 0.4299, 0.8668], ["Sc", 0.9974, 0.6673, 0.9366], ["Ga", 0.3501, 0.845, 0.943], ["Sc", 0.0221, 0.0693, 0.7165], ["Sc", 0.2978, 0.4795, 0.8298], ["O", 0.506, 0.4945, 0.9603], ["Ga", 0.1664, 0.4944, 0.9376], ["O", 0.3239, 0.668, 0.9596], ["O", 0.2579, 0.6252, 0.805], ["O", 0.4872, 0.5934, 0.8381], ["O", 0.0086, 0.499, 0.9606], ["O", 0.7898, 0.5571, 0.7615], ["Sc", 0.8758, 0.8747, 0.7774], ["O", 0.7291, 0.568, 0.8544], ["O", 0.0173, 0.3299, 0.9173], ["O", 0.1988, 0.3527, 0.7924], ["O", 0.838, 0.9282, 0.6922], ["O", 0.6542, 0.8099, 0.9596], ["Ga", 0.834, 0.9851, 0.6559], ["O", 0.0224, 0.8598, 0.7524], ["O", 0.1753, 0.8271, 0.9603], ["O", 0.1591, 0.8102, 0.6438], ["O", 0.6587, 0.0436, 0.742], ["O", 0.8593, 0.1846, 0.9618], ["Sc", 0.1637, 0.0023, 0.9337], ["O", 0.6964, 0.8765, 0.8552], ["Ga", 0.8741, 0.2849, 0.8447], ["Ga", 0.1494, 0.7083, 0.8187], ["Ga", 0.5296, 0.0868, 0.7308], ["O", 0.518, 0.9381, 0.8063], ["O", 0.821, 0.0331, 0.7982], ["Ga", 0.5106, 0.1629, 0.6558], ["O", 0.8753, 0.0129, 0.7457], ["O", 0.4436, 0.7637, 0.7513], ["Sc", 0.3619, 0.6468, 0.7169], ["O", 0.8184, 0.5009, 0.9176], ["Ga", 0.6796, 0.9724, 0.8243], ["O", 0.9994, 0.8315, 0.9183], ["Sc", 0.5156, 0.1625, 0.9327], ["Sc", 0.6727, 0.869, 0.7238], ["Sc", 0.8192, 0.5002, 0.6718], ["Ga", 0.5129, 0.4839, 0.6791], ["Sc", 0.6291, 0.5498, 0.7373], ["O", 0.5294, 0.3482, 0.9138], ["O", 0.7104, 0.7477, 0.7484], ["Ga", 0.3797, 0.7968, 0.7836], ["O", 0.0531, 0.2322, 0.6921], ["Sc", 0.5033, 0.1099, 0.8229], ["O", 0.9798, 0.5697, 0.8069], ["Ga", 0.5067, 0.851, 0.6568], ["Sc", 0.0458, 0.424, 0.7197], ["Sc", 0.7085, 0.4302, 0.8813], ["Sc", 0.0132, 0.833, 0.6669], ["Sc", 0.0715, 0.4587, 0.7827], ["O", 0.0625, 0.0184, 0.7983], ["O", 0.3459, 0.7042, 0.6398], ["O", 0.1337, 0.6273, 0.9128], ["O", 0.5103, 0.0065, 0.6396], ["Sc", 0.3447, 0.3368, 0.9353], ["O", 0.1585, 0.3276, 0.6397], ["O", 0.9669, 0.6818, 0.6951], ["O", 0.4994, 0.5186, 0.6424], ["O", 0.6689, 0.3243, 0.9601], ["Sc", 0.7892, 0.5463, 0.8059], ["O", 0.5488, 0.2601, 0.7411], ["Ga", 0.0769, 0.5575, 0.8761], ["O", 0.2099, 0.2725, 0.8461], ["O", 0.8958, 0.3824, 0.6901], ["Sc", 0.2089, 0.9982, 0.7736], ["O", 0.0737, 0.577, 0.7477], ["O", 0.1688, 0.3332, 0.9612], ["O", 0.5088, 0.5978, 0.7084], ["O", 0.1624, 0.7314, 0.8576], ["O", 0.6859, 0.1835, 0.9091], ["O", 0.3259, 0.9804, 0.9165], ["O", 0.1725, 0.4752, 0.8632], ["O", 0.934, 0.1743, 0.8649], ["Sc", 0.8234, 0.8337, 0.9344], ["Sc", 0.3335, 0.8726, 0.8821], ["Ga", 0.1737, 0.6568, 0.6571], ["O", 0.0157, 0.5047, 0.6403], ["Sc", 0.1292, 0.2915, 0.8823], ["O", 0.1647, 0.1774, 0.9153], ["O", 0.1477, 0.0281, 0.6903], ["O", 0.6636, 0.8545, 0.6399], ["O", 0.8251, 0.658, 0.9611], ["O", 0.6444, 0.3346, 0.8083], ["Sc", 0.3372, 0.1433, 0.714], ["Ga", 0.82, 0.1255, 0.7639], ["Ga", 0.281, 0.3499, 0.758], ["O", 0.8431, 0.1478, 0.6413], ["O", 0.4899, 0.0029, 0.9614], ["O", 0.2447, 0.8504, 0.7935], ["O", 0.4463, 0.8176, 0.9108], ["O", 0.6703, 0.4929, 0.6962], ["O", 0.4863, 0.1137, 0.6929], ["O", 0.2329, 0.4582, 0.7373], ["Ga", 0.5203, 0.2976, 0.7778], ["O", 0.3183, 0.4896, 0.9174], ["O", 0.7812, 0.7301, 0.8094], ["Sc", 0.9681, 0.6711, 0.7386], ["O", 0.3637, 0.3088, 0.6894], ["Sc", 0.2064, 0.2032, 0.6626], ["Sc", 0.9898, 0.3207, 0.661], ["Sc", 0.4973, 0.6767, 0.9306], ["O", 0.6936, 0.1318, 0.8442], ["O", 0.3798, 0.1447, 0.7963], ["O", 0.998, 0.995, 0.6409]]}, "structure_after_r2scan": {"lattice_angstrom": [[9.567, 5.524, 0.0], [-9.567, 5.524, 0.0], [0.0, 0.0, 46.608]], "sites_fractional": [["Ga", 0.0006, 0.5012, 0.6003], ["Ga", 0.1678, 0.8321, 0.6033], ["Ga", 0.0012, 0.9997, 0.6009], ["Ga", 0.1676, 0.3355, 0.6009], ["Ga", 0.3359, 0.6682, 0.6007], ["Ga", 0.3361, 0.1666, 0.6012], ["Ga", 0.5007, 0.5004, 0.6046], ["Ga", 0.6655, 0.8313, 0.6005], ["Ga", 0.5011, 0.0002, 0.6003], ["Ga", 0.6673, 0.3349, 0.6032], ["Ga", 0.8347, 0.6672, 0.6044], ["Ga", 0.832, 0.1636, 0.6012], ["N", 0.1683, 0.668, 0.5878], ["N", 0.3323, 0.9973, 0.5881], ["N", 0.1683, 0.1669, 0.5882], ["N", 0.3354, 0.5016, 0.5883], ["N", 0.5015, 0.8342, 0.5871], ["N", 0.5017, 0.3353, 0.5886], ["N", 0.6685, 0.666, 0.5891], ["N", 0.8341, 0.9986, 0.5877], ["N", 0.6682, 0.1687, 0.5882], ["N", 0.8325, 0.5005, 0.5888], ["N", 0.0022, 0.8328, 0.5889], ["N", 0.9979, 0.3321, 0.5878], ["Ga", 0.1671, 0.6675, 0.5462], ["Ga", 0.3325, 0.9992, 0.5463], ["Ga", 0.1671, 0.1667, 0.5463], ["Ga", 0.3344, 0.5003, 0.5465], ["Ga", 0.5002, 0.8335, 0.5457], ["Ga", 0.5007, 0.3344, 0.5468], ["Ga", 0.667, 0.6658, 0.547], ["Ga", 0.8335, 0.9999, 0.546], ["Ga", 0.6672, 0.1678, 0.5464], ["Ga", 0.8325, 0.5002, 0.5468], ["Ga", 0.0001, 0.8325, 0.5469], ["Ga", 0.9997, 0.3331, 0.5461], ["N", 0.0, 0.5, 0.5325], ["N", 0.1667, 0.8333, 0.5325], ["N", 0.0, 0.0, 0.5325], ["N", 0.1667, 0.3333, 0.5325], ["N", 0.3333, 0.6667, 0.5325], ["N", 0.3333, 0.1667, 0.5325], ["N", 0.5, 0.5, 0.5325], ["N", 0.6667, 0.8333, 0.5325], ["N", 0.5, 0.0, 0.5325], ["N", 0.6667, 0.3333, 0.5325], ["N", 0.8333, 0.6667, 0.5325], ["N", 0.8333, 0.1667, 0.5325], ["Ga", 0.0, 0.5, 0.4905], ["Ga", 0.1667, 0.8333, 0.4905], ["Ga", 0.0, 0.0, 0.4905], ["Ga", 0.1667, 0.3333, 0.4905], ["Ga", 0.3333, 0.6667, 0.4905], ["Ga", 0.3333, 0.1667, 0.4905], ["Ga", 0.5, 0.5, 0.4905], ["Ga", 0.6667, 0.8333, 0.4905], ["Ga", 0.5, 0.0, 0.4905], ["Ga", 0.6667, 0.3333, 0.4905], ["Ga", 0.8333, 0.6667, 0.4905], ["Ga", 0.8333, 0.1667, 0.4905], ["N", 0.1667, 0.6667, 0.4768], ["N", 0.3333, 1.0, 0.4768], ["N", 0.1667, 0.1667, 0.4768], ["N", 0.3333, 0.5, 0.4768], ["N", 0.5, 0.8333, 0.4768], ["N", 0.5, 0.3333, 0.4768], ["N", 0.6667, 0.6667, 0.4768], ["N", 0.8333, 1.0, 0.4768], ["N", 0.6667, 0.1667, 0.4768], ["N", 0.8333, 0.5, 0.4768], ["N", 0.0, 0.8333, 0.4768], ["N", 1.0, 0.3333, 0.4768], ["Ga", 0.1667, 0.6667, 0.4348], ["Ga", 0.3333, 1.0, 0.4348], ["Ga", 0.1667, 0.1667, 0.4348], ["Ga", 0.3333, 0.5, 0.4348], ["Ga", 0.5, 0.8333, 0.4348], ["Ga", 0.5, 0.3333, 0.4348], ["Ga", 0.6667, 0.6667, 0.4348], ["Ga", 0.8333, 1.0, 0.4348], ["Ga", 0.6667, 0.1667, 0.4348], ["Ga", 0.8333, 0.5, 0.4348], ["Ga", 0.0, 0.8333, 0.4348], ["Ga", 1.0, 0.3333, 0.4348], ["N", 0.0, 0.5, 0.4211], ["N", 0.1667, 0.8333, 0.4211], ["N", 0.0, 0.0, 0.4211], ["N", 0.1667, 0.3333, 0.4211], ["N", 0.3333, 0.6667, 0.4211], ["N", 0.3333, 0.1667, 0.4211], ["N", 0.5, 0.5, 0.4211], ["N", 0.6667, 0.8333, 0.4211], ["N", 0.5, 0.0, 0.4211], ["N", 0.6667, 0.3333, 0.4211], ["N", 0.8333, 0.6667, 0.4211], ["N", 0.8333, 0.1667, 0.4211], ["Ga", 0.0, 0.5, 0.3791], ["Ga", 0.1667, 0.8333, 0.3791], ["Ga", 0.0, 0.0, 0.3791], ["Ga", 0.1667, 0.3333, 0.3791], ["Ga", 0.3333, 0.6667, 0.3791], ["Ga", 0.3333, 0.1667, 0.3791], ["Ga", 0.5, 0.5, 0.3791], ["Ga", 0.6667, 0.8333, 0.3791], ["Ga", 0.5, 0.0, 0.3791], ["Ga", 0.6667, 0.3333, 0.3791], ["Ga", 0.8333, 0.6667, 0.3791], ["Ga", 0.8333, 0.1667, 0.3791], ["N", 0.1667, 0.6667, 0.3654], ["N", 0.3333, 1.0, 0.3654], ["N", 0.1667, 0.1667, 0.3654], ["N", 0.3333, 0.5, 0.3654], ["N", 0.5, 0.8333, 0.3654], ["N", 0.5, 0.3333, 0.3654], ["N", 0.6667, 0.6667, 0.3654], ["N", 0.8333, 1.0, 0.3654], ["N", 0.6667, 0.1667, 0.3654], ["N", 0.8333, 0.5, 0.3654], ["N", 0.0, 0.8333, 0.3654], ["N", 1.0, 0.3333, 0.3654], ["H", 0.3333, 1.0, 0.3435], ["H", 0.1667, 0.1667, 0.3435], ["H", 0.3333, 0.5, 0.3435], ["H", 0.5, 0.8333, 0.3435], ["H", 0.6667, 0.6667, 0.3435], ["H", 0.6667, 0.1667, 0.3435], ["H", 0.8333, 0.5, 0.3435], ["H", 0.0, 0.8333, 0.3435], ["H", 1.0, 0.3333, 0.3435], ["Ga", 0.9996, 0.4986, 0.0005], ["Ga", 0.1668, 0.8331, 0.0007], ["Ga", 0.9988, 0.0016, 0.0005], ["Ga", 0.1653, 0.3335, 0.0008], ["Ga", 0.331, 0.6666, 0.0002], ["Ga", 0.3332, 0.1668, 0.999], ["Ga", 0.5004, 0.5006, 0.0004], ["Ga", 0.6627, 0.8316, 0.9987], ["Ga", 0.5001, 0.0017, 0.0005], ["Ga", 0.6656, 0.3319, 0.9999], ["Ga", 0.8298, 0.6655, 0.0011], ["Ga", 0.8339, 0.1669, 0.0006], ["N", 0.1654, 0.6663, 0.0141], ["N", 0.3319, 0.0011, 0.0139], ["N", 0.1674, 0.1672, 0.0137], ["N", 0.3336, 0.5014, 0.0135], ["N", 0.4978, 0.8332, 0.0134], ["N", 0.4993, 0.3326, 0.0135], ["N", 0.6648, 0.6669, 0.0142], ["N", 0.8302, 0.9977, 0.0135], ["N", 0.6669, 0.1668, 0.0138], ["N", 0.8324, 0.499, 0.0137], ["N", 0.9992, 0.8336, 0.0133], ["N", 0.0003, 0.334, 0.0147], ["Ga", 0.1666, 0.6665, 0.0558], ["Ga", 0.3332, 0.0006, 0.0556], ["Ga", 0.1672, 0.1668, 0.0556], ["Ga", 0.3335, 0.5004, 0.0555], ["Ga", 0.5001, 0.8334, 0.0554], ["Ga", 0.4998, 0.333, 0.0554], ["Ga", 0.6663, 0.667, 0.0557], ["Ga", 0.8325, 0.9994, 0.0554], ["Ga", 0.6668, 0.1668, 0.0556], ["Ga", 0.8332, 0.4996, 0.0556], ["Ga", 0.0001, 0.8335, 0.0556], ["Ga", 0.0002, 0.3335, 0.056], ["N", 0.0, 0.5, 0.0695], ["N", 0.1667, 0.8333, 0.0695], ["N", 0.0, 0.0, 0.0695], ["N", 0.1667, 0.3333, 0.0695], ["N", 0.3333, 0.6667, 0.0695], ["N", 0.3333, 0.1667, 0.0695], ["N", 0.5, 0.5, 0.0695], ["N", 0.6667, 0.8333, 0.0695], ["N", 0.5, 0.0, 0.0695], ["N", 0.6667, 0.3333, 0.0695], ["N", 0.8333, 0.6667, 0.0695], ["N", 0.8333, 0.1667, 0.0695], ["Ga", 0.0, 0.5, 0.1114], ["Ga", 0.1667, 0.8333, 0.1114], ["Ga", 0.0, 0.0, 0.1114], ["Ga", 0.1667, 0.3333, 0.1114], ["Ga", 0.3333, 0.6667, 0.1114], ["Ga", 0.3333, 0.1667, 0.1114], ["Ga", 0.5, 0.5, 0.1114], ["Ga", 0.6667, 0.8333, 0.1114], ["Ga", 0.5, 0.0, 0.1114], ["Ga", 0.6667, 0.3333, 0.1114], ["Ga", 0.8333, 0.6667, 0.1114], ["Ga", 0.8333, 0.1667, 0.1114], ["N", 0.1667, 0.6667, 0.1252], ["N", 0.3333, 1.0, 0.1252], ["N", 0.1667, 0.1667, 0.1252], ["N", 0.3333, 0.5, 0.1252], ["N", 0.5, 0.8333, 0.1252], ["N", 0.5, 0.3333, 0.1252], ["N", 0.6667, 0.6667, 0.1252], ["N", 0.8333, 1.0, 0.1252], ["N", 0.6667, 0.1667, 0.1252], ["N", 0.8333, 0.5, 0.1252], ["N", 0.0, 0.8333, 0.1252], ["N", 1.0, 0.3333, 0.1252], ["Ga", 0.1667, 0.6667, 0.1672], ["Ga", 0.3333, 1.0, 0.1672], ["Ga", 0.1667, 0.1667, 0.1672], ["Ga", 0.3333, 0.5, 0.1672], ["Ga", 0.5, 0.8333, 0.1672], ["Ga", 0.5, 0.3333, 0.1672], ["Ga", 0.6667, 0.6667, 0.1672], ["Ga", 0.8333, 1.0, 0.1672], ["Ga", 0.6667, 0.1667, 0.1672], ["Ga", 0.8333, 0.5, 0.1672], ["Ga", 0.0, 0.8333, 0.1672], ["Ga", 1.0, 0.3333, 0.1672], ["N", 0.0, 0.5, 0.1809], ["N", 0.1667, 0.8333, 0.1809], ["N", 0.0, 0.0, 0.1809], ["N", 0.1667, 0.3333, 0.1809], ["N", 0.3333, 0.6667, 0.1809], ["N", 0.3333, 0.1667, 0.1809], ["N", 0.5, 0.5, 0.1809], ["N", 0.6667, 0.8333, 0.1809], ["N", 0.5, 0.0, 0.1809], ["N", 0.6667, 0.3333, 0.1809], ["N", 0.8333, 0.6667, 0.1809], ["N", 0.8333, 0.1667, 0.1809], ["Ga", 0.0, 0.5, 0.2229], ["Ga", 0.1667, 0.8333, 0.2229], ["Ga", 0.0, 0.0, 0.2229], ["Ga", 0.1667, 0.3333, 0.2229], ["Ga", 0.3333, 0.6667, 0.2229], ["Ga", 0.3333, 0.1667, 0.2229], ["Ga", 0.5, 0.5, 0.2229], ["Ga", 0.6667, 0.8333, 0.2229], ["Ga", 0.5, 0.0, 0.2229], ["Ga", 0.6667, 0.3333, 0.2229], ["Ga", 0.8333, 0.6667, 0.2229], ["Ga", 0.8333, 0.1667, 0.2229], ["N", 0.1667, 0.6667, 0.2366], ["N", 0.3333, 1.0, 0.2366], ["N", 0.1667, 0.1667, 0.2366], ["N", 0.3333, 0.5, 0.2366], ["N", 0.5, 0.8333, 0.2366], ["N", 0.5, 0.3333, 0.2366], ["N", 0.6667, 0.6667, 0.2366], ["N", 0.8333, 1.0, 0.2366], ["N", 0.6667, 0.1667, 0.2366], ["N", 0.8333, 0.5, 0.2366], ["N", 0.0, 0.8333, 0.2366], ["N", 1.0, 0.3333, 0.2366], ["H", 0.3333, 1.0, 0.2585], ["H", 0.1667, 0.1667, 0.2585], ["H", 0.3333, 0.5, 0.2585], ["H", 0.5, 0.8333, 0.2585], ["H", 0.6667, 0.6667, 0.2585], ["H", 0.6667, 0.1667, 0.2585], ["H", 0.8333, 0.5, 0.2585], ["H", 0.0, 0.8333, 0.2585], ["H", 1.0, 0.3333, 0.2585], ["O", 0.6567, 0.6606, 0.916], ["O", 0.6594, 0.3262, 0.6433], ["Sc", 0.8338, 0.3259, 0.9358], ["O", 0.4039, 0.0289, 0.8589], ["O", 0.4595, 0.4338, 0.7676], ["Ga", 0.6608, 0.511, 0.939], ["Sc", 0.7434, 0.0503, 0.8861], ["O", 0.3409, 0.1584, 0.6407], ["O", 0.8484, 0.018, 0.9159], ["Ga", 0.6615, 0.699, 0.8428], ["O", 0.5049, 0.8407, 0.6953], ["O", 0.9994, 0.0108, 0.9606], ["O", 0.1826, 0.5847, 0.6909], ["Sc", 0.0483, 0.1801, 0.8171], ["O", 0.2006, 0.1726, 0.7448], ["O", 0.8541, 0.6705, 0.6435], ["Ga", 0.9936, 0.1679, 0.9402], ["O", 0.3328, 0.1695, 0.9586], ["O", 0.9349, 0.3051, 0.7549], ["O", 0.3291, 0.999, 0.7416], ["O", 0.9563, 0.3121, 0.8129], ["O", 0.8777, 0.431, 0.8673], ["Sc", 0.9925, 0.67, 0.9366], ["Ga", 0.3447, 0.8475, 0.9429], ["Sc", 0.0132, 0.0744, 0.7175], ["Sc", 0.2869, 0.483, 0.8297], ["O", 0.5013, 0.4949, 0.9604], ["Ga", 0.1614, 0.4972, 0.9374], ["O", 0.3198, 0.6701, 0.9595], ["O", 0.2457, 0.6285, 0.8053], ["O", 0.4765, 0.6019, 0.8379], ["O", 0.0046, 0.5016, 0.9605], ["O", 0.7774, 0.5609, 0.7624], ["Sc", 0.8643, 0.877, 0.7779], ["O", 0.7137, 0.5675, 0.8544], ["O", 0.0119, 0.3332, 0.9172], ["O", 0.185, 0.3547, 0.7929], ["O", 0.8288, 0.9384, 0.6931], ["O", 0.6494, 0.8113, 0.9597], ["Ga", 0.8289, 0.9879, 0.6563], ["O", 0.0113, 0.8631, 0.7531], ["O", 0.1707, 0.829, 0.9604], ["O", 0.1548, 0.8104, 0.644], ["O", 0.6513, 0.0515, 0.7427], ["O", 0.8556, 0.188, 0.9618], ["Sc", 0.1584, 0.0055, 0.9335], ["O", 0.6859, 0.8792, 0.8561], ["Ga", 0.8621, 0.2865, 0.845], ["Ga", 0.1368, 0.7105, 0.819], ["Ga", 0.5197, 0.0921, 0.7321], ["O", 0.5062, 0.9403, 0.807], ["O", 0.8084, 0.0347, 0.799], ["Ga", 0.5026, 0.1629, 0.6566], ["O", 0.8665, 0.018, 0.7467], ["O", 0.435, 0.7716, 0.7518], ["Sc", 0.3528, 0.6503, 0.7179], ["O", 0.8133, 0.5041, 0.9177], ["Ga", 0.6671, 0.9732, 0.8251], ["O", 0.9942, 0.834, 0.9185], ["Sc", 0.5102, 0.1639, 0.9325], ["Sc", 0.6651, 0.8781, 0.7247], ["Sc", 0.8101, 0.5022, 0.6726], ["Ga", 0.503, 0.484, 0.6796], ["Sc", 0.6164, 0.5521, 0.738], ["O", 0.5241, 0.3497, 0.9136], ["O", 0.7005, 0.7524, 0.7482], ["Ga", 0.3675, 0.8002, 0.784], ["O", 0.0473, 0.2377, 0.693], ["Sc", 0.4929, 0.1113, 0.8236], ["O", 0.9677, 0.5721, 0.8073], ["Ga", 0.5024, 0.8518, 0.6573], ["Sc", 0.0359, 0.4268, 0.7202], ["Sc", 0.6991, 0.4335, 0.8816], ["Sc", 0.0096, 0.8335, 0.6674], ["Sc", 0.0597, 0.4619, 0.7831], ["O", 0.0507, 0.0221, 0.7988], ["O", 0.3427, 0.7054, 0.6399], ["O", 0.1279, 0.6299, 0.9127], ["O", 0.5055, 0.0076, 0.6402], ["Sc", 0.3403, 0.3394, 0.9349], ["O", 0.1529, 0.3257, 0.6398], ["O", 0.9582, 0.6839, 0.6957], ["O", 0.4984, 0.5195, 0.6425], ["O", 0.6646, 0.3281, 0.9599], ["Sc", 0.777, 0.5481, 0.8064], ["O", 0.537, 0.2641, 0.7422], ["Ga", 0.0659, 0.5594, 0.876], ["O", 0.2021, 0.2775, 0.8463], ["O", 0.889, 0.3854, 0.6899], ["Sc", 0.1972, 0.0014, 0.7746], ["O", 0.0612, 0.5793, 0.748], ["O", 0.1644, 0.3357, 0.9611], ["O", 0.4923, 0.5921, 0.709], ["O", 0.1498, 0.7335, 0.8579], ["O", 0.6801, 0.1851, 0.9094], ["O", 0.3205, 0.9831, 0.9167], ["O", 0.1614, 0.4778, 0.8632], ["O", 0.9262, 0.1776, 0.8648], ["Sc", 0.8184, 0.8366, 0.9343], ["Sc", 0.3224, 0.8711, 0.8821], ["Ga", 0.1706, 0.658, 0.6573], ["O", 0.0156, 0.506, 0.64], ["Sc", 0.122, 0.2952, 0.8822], ["O", 0.1588, 0.18, 0.9154], ["O", 0.1373, 0.0289, 0.6912], ["O", 0.6596, 0.857, 0.64], ["O", 0.8211, 0.6602, 0.9613], ["O", 0.6335, 0.3365, 0.8092], ["Sc", 0.3267, 0.1454, 0.7149], ["Ga", 0.8111, 0.1305, 0.7651], ["Ga", 0.2705, 0.3541, 0.759], ["O", 0.8416, 0.1512, 0.6414], ["O", 0.4858, 0.0048, 0.9613], ["O", 0.2328, 0.8533, 0.7941], ["O", 0.4398, 0.8199, 0.9108], ["O", 0.6619, 0.4966, 0.6969], ["O", 0.4772, 0.1161, 0.6938], ["O", 0.2224, 0.4636, 0.7387], ["Ga", 0.5083, 0.3009, 0.7789], ["O", 0.3137, 0.4925, 0.9173], ["O", 0.7702, 0.7332, 0.81], ["Sc", 0.9558, 0.6735, 0.7395], ["O", 0.3557, 0.3075, 0.6891], ["Sc", 0.1973, 0.1999, 0.6629], ["Sc", 0.9869, 0.3244, 0.6615], ["Sc", 0.492, 0.6798, 0.9303], ["O", 0.6824, 0.1325, 0.8452], ["O", 0.3694, 0.1464, 0.7972], ["O", 0.9919, 0.9945, 0.6413]]}, "definitions": "The barrier for holes is the channel's valence edge less the insulator's, and that for electrons is the insulator's conduction edge less the channel's. By our own rule, the glass's valence edge passes over one filled level for every 20 anions, which in oxides usually puts it 0.2 to 0.7 eV under the highest, and with nitrogen can put it further. Its conduction edge passes over up to as many empty levels that are spread over fewer than ten atoms.", "run_times": ["r²SCAN and HSE06 on the channel's crystal (4 atoms): 11 s on 16 vCPUs (Intel Xeon).", "melt, quench and vibrations of the glass with PET-MAD, 6 runs (115 atoms): 1,354 to 2,599 s each on 4 vCPUs (AMD EPYC, Intel Xeon).", "r²SCAN relaxation of the glass in the DFT code, 6 runs (115 atoms): 100 to 635 s each on 16 vCPUs (AMD EPYC, Intel Xeon).", "levels of the glass in the DFT code, once with HSE06 and twice with dielectric-dependent PBE0, 6 runs (115 atoms): 388 to 642 s each on 16 vCPUs (AMD EPYC).", "melt and quench of the insulator on the channel with PET-MAD, 10 runs (297 atoms): 1,052 to 3,020 s each on 16 vCPUs (AMD EPYC, Intel Xeon).", "r²SCAN relaxation of the stack in the DFT code, 10 runs (387 atoms): 368 to 749 s each on 16 vCPUs (AMD EPYC, Intel Xeon)."]}